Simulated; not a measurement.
{"formula": "MnPd6Au", "space_group": "P4/mmm", "property": "Mössbauer parameters", "of": {"nucleus": "197Au"}, "method": {"name": "r²SCAN", "program": "dft", "known_error": "Those of linear gold(I) were 11 to 38% too small, and those of square-planar gold(III) up to 1.9 mm/s off, most of all where the measured one is near zero. These runs use the DFT code's usual PAW data, as the ground state did."}, "notes": ["The hyperfine field rests on the calculated magnetic order, leaves out its orbital and dipolar parts, which can be as large, and isn't given as a value. It has hardly been tested at this nucleus, and may be several times off.", "Spin–orbit coupling is left out, which can move the gradients at and beside Au. In our tests it moved some heavy elements' by next to nothing, and Bi's in Bi₂Se₃ by over half.", "The gradients are those of the magnetic state, whose order, uneven filling of the orbitals or slight distortion can give a site a gradient or an asymmetry that the structure's symmetry forbids.", "The remaining notes are on the crystal's structure and ground state.", "r²SCAN can give a metal moments that are too large, or that the real one lacks, and can choose the wrong order."], "structure": {"cell": {"a": 3.922, "c": 7.91}, "sites": [["Mn", "1a", 0, 0, 0], ["Pd", "1c", 0.5, 0.5, 0], ["Pd", "1d", 0.5, 0.5, 0.5], ["Pd", "4i", 0, 0.5, 0.2429], ["Au", "1b", 0, 0, 0.5]], "relaxed_in": "r²SCAN", "starting_structure": "a calculated one from the Alexandria database"}, "values": {"sites": {"Au": {"isomer_shift_mm_per_s": null, "quadrupole_splitting_mm_per_s": 0.15, "Vzz_1e21_V_per_m2": 1.4, "asymmetry": 0, "Vzz_axis": "along c", "contact_hyperfine_field_T": null}}}, "ground_state": {"method": "r²SCAN", "program": "dft", "energy_above_hull_meV_per_atom": 4, "magnetic_order": "antiferromagnetic"}, "notes_on_the_results": {"notes": ["The parameters are for atoms at rest. Velocities are for the γ ray of 77.3 keV. The splitting has the sign of eQVzz, for the ground level's tabulated quadrupole moment Q of +547 mb (Stone, IAEA, INDC(NDS)-0833, 2021).", "At Au the isomer shift comes out as +1.24 mm/s.", "At Au, a coarser mesh of k-points changes the quadrupole splitting by 0.03 mm/s.", "At Au the calculation gives a contact hyperfine field of zero.", "By Löwdin's projections in the DFT code, Au's d orbitals hold 9.71 electrons, and dxy + dx²−y² − (dxz + dyz)/2 − dz² is −0.01, with z along the axis of Vzz. These counts move charge from anions to cations, so they compare only between sites with like neighbours, and to about 0.03 electron. A positive imbalance makes Vzz more positive, but uneven p orbitals, which aren't counted, often outweigh it.", "The isomer shift is against a source in Pt, from the density at the nucleus by a straight line that is fitted to the measured shifts of 12 sites. It misses those by nearly a fifth of their range, so the shift isn't given as a value."]}, "run_times": {"this_property": ["r²SCAN single point with electric field gradients (16 atoms, 768 k-points, spin-polarised): 68 s on 16 vCPUs (Intel Xeon).", "r²SCAN single point with electric field gradients on a coarser k-mesh as a check (16 atoms, 392 k-points, spin-polarised): 1.9 min on 4 vCPUs (Intel Xeon).", "r²SCAN single point (16 atoms, 392 k-points, spin-polarised): 38 s on 16 vCPUs (AMD EPYC).", "Together these used 36 vCPU-minutes."]}}